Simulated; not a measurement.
{"formula": "K4MnRu4(CO3)8·8H2O", "space_group": "P-1", "property": "effective masses", "method": {"name": "r²SCAN+U+rVV10 without spin–orbit coupling or phonons, as the bare bands' conductivity masses, averaged over each edge's carriers at 300 K", "program": "The DFT code and BoltzTraP2 26.3.1"}, "notes": ["A carrier's mass is the harmonic mean over directions.", "The distance to the next band is the least at one k-point, among the states within 0.1 eV of the edge.", "A density-of-states mass is that of one band with both spins which would hold as many carriers.", "The moments are held in their order, which a real crystal may have lost at 300 K. Another order, even of nearly the same energy, can halve or double a heavy mass.", "Values are capped at 50 mₑ. A heavier mass is only rough, and the interpolation's noise can make it far too light.", "These masses can depend strongly on the U, and with the same U two codes differed by a quarter in one of our tests. Real carriers in such a crystal may hop as small polarons, which are left out.", "Coordinates of k are in the reciprocal axes of the conventional cell.", "The remaining notes are on the crystal's structure and ground state.", "r²SCAN+U+rVV10 can choose the wrong magnetic order, or give one to a crystal that really has none."], "caution": "Some of these results are doubtful; see the notes after them.", "structure": {"cell": {"a": 8.611, "b": 8.868, "c": 9.786, "alpha": 91.09, "beta": 109.57, "gamma": 91.75}, "sites": [["K", "2i", 0.1495, 0.8532, 0.6716], ["K", "2i", 0.1963, 0.6043, 0.2697], ["Mn", "1a", 0, 0, 0], ["Ru", "2i", 0.4571, 0.0523, 0.586], ["Ru", "2i", 0.462, 0.4507, 0.0892], ["H", "2i", 0.0214, 0.3047, 0.0709], ["H", "2i", 0.107, 0.2039, 0.6584], ["H", "2i", 0.0882, 0.3499, 0.5738], ["H", "2i", 0.1402, 0.2815, 0.9809], ["H", "2i", 0.2709, 0.5234, 0.6267], ["H", "2i", 0.3154, 0.0523, 0.9925], ["H", "2i", 0.3048, 0.9373, 0.1079], ["H", "2i", 0.3176, 0.4052, 0.5303], ["C", "2i", 0.1891, 0.973, 0.3243], ["C", "2i", 0.1889, 0.5818, 0.8711], ["C", "2i", 0.4094, 0.2412, 0.8441], ["C", "2i", 0.4567, 0.261, 0.3634], ["O", "2i", 0.0252, 0.2747, 0.6088], ["O", "2i", 0.0394, 0.2421, 0.9922], ["O", "2i", 0.0445, 0.6211, 0.8078], ["O", "2i", 0.051, 0.992, 0.2306], ["O", "2i", 0.2187, 0.0156, 0.4583], ["O", "2i", 0.2289, 0.5163, 0.9954], ["O", "2i", 0.2316, 0.4747, 0.5308], ["O", "2i", 0.2561, 0.9609, 0.0055], ["O", "2i", 0.3049, 0.908, 0.2879], ["O", "2i", 0.3026, 0.6085, 0.8125], ["O", "2i", 0.355, 0.1231, 0.7656], ["O", "2i", 0.3909, 0.2525, 0.9708], ["O", "2i", 0.4071, 0.3747, 0.2882], ["O", "2i", 0.4418, 0.2546, 0.4916], ["O", "2i", 0.4769, 0.8496, 0.6831], ["O", "2i", 0.4821, 0.3496, 0.7995]], "relaxed_in": "r²SCAN+U+rVV10 (U = 1.7 eV on Mn)", "starting_structure": "a measured one from the Crystallography Open Database"}, "values": {"electron_mass_mₑ": "over 50", "electron_masses_by_direction_mₑ": {"at 11° from b": "over 50", "at 16° from a": "over 50", "at 18° from the normal to the ab plane": "over 50"}, "electron_density_of_states_mass_mₑ": 13, "effective_density_of_conduction_states_at_300_K_per_cm3": 1.2e+21, "conduction_bottom_at": "zone-boundary point k = (0.5, −0.5, 0)", "distance_to_the_next_conduction_band_of_its_spin_eV": 0.07, "distance_to_the_conduction_bottom_of_the_other_spin_eV": 1.81, "hole_mass_mₑ": 40, "hole_masses_by_direction_mₑ": {"at 7° from [011]": 20, "at 13° from [01−1]": 42, "normal to the bc plane": "over 50"}, "hole_density_of_states_mass_mₑ": 11, "effective_density_of_valence_states_at_300_K_per_cm3": 9.6e+20, "valence_top_at": "zone-boundary point k = (0.5, −0.5, 0)", "distance_to_the_next_valence_band_of_its_spin_eV": 0.01, "distance_to_the_valence_top_of_the_other_spin_eV": 0.25}, "ground_state": {"method": "r²SCAN+U+rVV10", "program": "dft", "energy_above_hull_meV_per_atom": 3, "magnetic_order": "ferromagnetic", "kind_of_order_is_decided_in_this_method": false}, "notes_on_the_results": {"notes": ["Electrons, whose edge lies at the zone-boundary point k = (0.5, −0.5, 0): 610 mₑ at 11° from b, 1600 at 16° from a and 2900 at 18° from the normal to the ab plane, with a harmonic mean of 1200. Their density-of-states mass, that of one band with both spins which would hold as many carriers as all their valleys do, is 13.4 mₑ. At the edge's own wavevector, the next band of its spin lies 0.08 eV higher. Among the states within 0.1 eV of the edge, that vertical distance falls to about 0.07 eV. The other spin's edge lies about 1.81 eV higher.", "Holes, whose edge lies at the zone-boundary point k = (0.5, −0.5, 0): 20.5 mₑ at 7° from [011], 41.5 at 13° from [01−1] and 420 normal to the bc plane, with a harmonic mean of 39.9. Their density-of-states mass, that of one band with both spins which would hold as many carriers as all their valleys do, is 11.3 mₑ. At the edge's own wavevector, the next band of its spin lies 0.04 eV lower. Among the states within 0.1 eV of the edge, that vertical distance falls to about 0.01 eV. The other spin's edge lies about 0.25 eV lower.", "The gap of these bands, 0.86 eV, is well under HSE06's, 1.63, but HSE06 can overstate the gaps of such compounds, so either may be the nearer.", "The remaining notes are on the crystal's structure and ground state.", "The magnetic order is undecided, since the lowest states are too close to rank with confidence.", "The crystal has moments on Ru, which has no U, and in our tests on such compounds the gap in r²SCAN+U+rVV10 was typically a third of HSE06's.", "The ground state leaves out spin–orbit coupling, which is strong on Ru, and can change or remove the moments, and with them the order and any gap."], "on_the_method": {"known_error": "We have no test on magnets or on bands as narrow as its electrons' and holes', whose masses depend strongly on the functional and the U, and whose real carriers often hop as small polarons."}}, "run_times": {"this_property": ["r²SCAN+U+rVV10 single point with band energies, 7 runs (65 atoms, 72 k-points, spin-polarised): from 54 s (bands at 2 k-points) to 5.0 min (bands at 160 k-points) on 16 vCPUs (AMD EPYC), summing to 23 min.", "BoltzTraP2, band interpolation and Boltzmann transport (65 atoms, 10 bands, 198 irreducible k-points): 3 s on 4 vCPUs (AMD EPYC).", "Together these used 6.1 vCPU-hours."]}}